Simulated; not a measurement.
{"material": "amorphous Sb₃₈S₆₂", "nominal_atomic_percent": {"S": 62.0, "Sb": 38.0}, "how_its_cells_were_made": "A learned potential (a NEP) cooled 6 melts of about 100 atoms (starting temperature 1200 K) at 0.7 K/ps, under 0.3 GPa, and another, PET-MAD, annealed them. VASP, in r²SCAN+rVV10 without spin, then relaxed each glass's atoms and volume at 0 K. The melts were cooled under a load, which was chosen to bring six trial glasses near their measured densities. So fast a quench leaves more disorder than a real glass has, and the composition may really crystallise or unmix.", "cell": "Number 5 of 5. One cell's values scatter about the glass's.", "atoms_in_the_cell": {"S": 62, "Sb": 38}, "structure": {"method": "A learned potential's quench, last relaxed in r²SCAN+rVV10 by our DFT code.", "cubic_cell_side_angstrom": 13.918, "positions_angstrom": {"S": [[12.04, 8.02, 12.15], [3.33, 4.14, 7.01], [11.69, 5.02, 3.21], [0.98, 1.06, 6.9], [7.46, 1.43, 12.97], [4.27, 10.78, 4.04], [6.1, 13.47, 10.31], [4.0, 11.0, 12.2], [11.15, 1.45, 3.09], [12.94, 8.91, 8.47], [10.34, 10.41, 10.26], [1.03, 6.82, 10.73], [5.13, 11.6, 7.41], [5.28, 2.21, 3.94], [9.6, 8.41, 7.25], [1.72, 7.21, 6.53], [9.81, 3.78, 0.49], [5.39, 7.34, 6.8], [8.56, 11.87, 12.9], [8.84, 3.23, 5.41], [6.9, 10.12, 10.48], [8.89, 6.84, 4.2], [0.33, 0.67, 1.38], [9.96, 3.23, 8.54], [1.21, 8.96, 3.15], [13.71, 5.72, 0.17], [1.96, 3.33, 2.04], [3.25, 5.44, 13.79], [9.96, 0.12, 10.17], [8.32, 13.85, 4.53], [1.04, 10.83, 6.04], [7.52, 9.36, 1.68], [1.72, 3.18, 4.09], [11.39, 0.51, 6.37], [12.08, 4.09, 11.32], [2.55, 13.59, 4.35], [4.11, 8.34, 1.44], [13.26, 12.03, 3.74], [1.07, 3.65, 9.5], [8.52, 12.01, 7.78], [5.67, 13.51, 2.09], [6.05, 7.18, 10.72], [3.38, 9.08, 9.3], [13.86, 0.65, 10.93], [0.35, 10.67, 11.38], [11.24, 0.48, 13.57], [10.22, 11.88, 2.21], [2.71, 12.85, 9.65], [12.86, 12.49, 8.72], [6.94, 4.93, 8.3], [12.95, 11.13, 0.17], [8.91, 7.78, 12.69], [7.99, 4.42, 11.69], [11.74, 8.48, 2.29], [7.35, 10.24, 4.97], [12.79, 3.86, 6.38], [4.6, 3.45, 10.49], [6.8, 6.04, 1.16], [3.76, 0.84, 13.04], [4.36, 5.38, 3.47], [2.48, 11.78, 1.23], [5.85, 1.67, 7.37]], "Sb": [[8.74, 1.94, 3.22], [1.78, 11.28, 3.68], [0.33, 2.94, 11.76], [1.69, 5.81, 1.73], [8.4, 6.59, 10.58], [12.82, 1.9, 7.96], [0.09, 8.63, 5.36], [6.8, 2.81, 9.59], [11.97, 3.23, 1.5], [10.94, 10.57, 7.87], [0.78, 10.79, 8.99], [8.42, 12.09, 10.3], [12.01, 12.67, 11.07], [3.21, 0.28, 1.64], [6.66, 8.15, 13.59], [10.18, 6.59, 2.04], [5.83, 13.42, 12.82], [9.99, 2.86, 12.1], [12.62, 6.91, 10.04], [9.21, 1.22, 7.08], [0.42, 1.04, 4.47], [3.49, 8.94, 6.76], [7.08, 9.92, 7.41], [5.76, 13.83, 4.59], [5.83, 7.46, 3.02], [12.45, 12.99, 1.62], [3.1, 2.35, 8.71], [8.97, 13.84, 0.41], [5.59, 3.69, 5.96], [10.75, 10.02, 0.62], [4.75, 5.99, 8.88], [4.81, 4.25, 1.36], [9.55, 9.11, 4.86], [1.98, 12.56, 12.03], [10.56, 4.71, 6.68], [4.93, 10.69, 1.65], [0.45, 7.82, 12.91], [4.66, 11.21, 9.81]]}}, "density": {"method": "The volume that VASP's r²SCAN+rVV10 gave after the learned potential's quench.", "known_error": "It was about 4% under the measured density in 32 chalcogenide glasses and films.", "g_per_cm3": 4.07}, "thermal_conductivity": {"method": "Calculated by the harmonic theory of Allen and Feldman, in r²SCAN+rVV10 without spin, by our plane-wave PAW DFT code. That relaxed the cell's atoms again at its volume, to 0.003 eV/Å, and found its force constants by perturbation theory, at 300 eV and Γ. They were interpolated to 4×4×4 wavevectors, with the long-ranged forces of the Born charges. A mode's diffusivity sums its couplings to the others by the heat flux, and we gave that sum's delta function a Gaussian's standard deviation of 0.51 meV, which is four spacings of the lower half of the modes. The modes have Bose–Einstein statistics, and the structure is frozen at every temperature. Anharmonicity, the long free paths of sound waves, any electrons' heat and a film's interfaces are left out.", "known_error": "It usually reads low, and it failed its check on changes. For about 35 chalcogenide glasses and films at room temperature, it gave a median of about 0.75 of the measured value, and 0.6 to 1.15 for eight in ten. Most bulk selenides read about 0.7, as did Ge₂Sb₂Te₅, the best-measured film, while one laboratory's films and two Te-rich glasses mostly read high. It followed the changes among bulk Ge–Ga–Se glasses, but among like tellurides it did worse than assuming none. Other temperatures are unchecked, and many such glasses soften or crystallise below 600 K.", "at_300_k_w_per_m_k": 0.243, "along_x_y_and_z_at_300_k_w_per_m_k": [0.28, 0.221, 0.229], "by_temperature_w_per_m_k": {"100 K": 0.187, "150 K": 0.216, "200 K": 0.23, "250 K": 0.238, "300 K": 0.243, "400 K": 0.248, "500 K": 0.25, "600 K": 0.252}}, "notes_on_the_results": {"remarks": ["One melt gave no relaxation. The relaxation stalled."]}, "run_times": ["r²SCAN+rVV10 relaxation, perturbation theory with a field and Allen–Feldman sums in our DFT code (100 atoms): 543 s on 16 vCPUs (AMD EPYC)."]}